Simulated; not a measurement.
{"formula": "In3SBr7", "space_group": "P3m1", "property": "relaxed structure and formation energy", "method": {"name": "r²SCAN+rVV10", "program": "dft", "known_error": "On layered crystals in our tests, it missed measured formation enthalpies by 0.08 eV per atom and volumes by 1.9% on average. Its competing phases and elements may have used any of our builds. Put on one zero, their energies agreed within 0.13 meV per atom in nine of ten, but about one magnetic run in fifty ended in another state."}, "notes": ["A learned potential took the relaxation's first steps, and DFT finished it. No distortion of lower symmetry was looked for, except any that an order of spins or orbitals brings, so the crystal may be unstable against one.", "The hull is built from a list of measured and predicted phases of these elements, in the same method. Most of those were relaxed by a learned potential and then loosely by DFT, which in a few left the potential's cell as it was.", "A label such as Br1 counts that element's sites, in the structure's order.", "The formation energy is relative to fcc In, orthorhombic S₈ and solid Br₂.", "The gap of a halide in r²SCAN+rVV10 is typically 25 to 35% too narrow, by our tests."], "values": {"formation_energy_eV_per_atom": -0.96, "energy_above_hull_meV_per_atom": 12, "cohesive_energy_eV_per_atom": 2.9, "band_gap_eV": 2.69, "gap_is_direct": false, "least_direct_gap_eV": 2.71, "density_g_per_cm3": 4.86, "volume_Å3_per_atom": 29.06, "magnetic_order": "none", "dimensions_of_bonding": 2, "is_polar": true, "nearest_neighbours_Å": {"In–S": 2.52, "In–Br": 2.7}, "neighbours": {"In": "1 S at 2.52 Å and 5 Br (2 at 2.70, 2 at 2.71 and 1 at 2.83 Å) [InSBr₅ octahedron, angles 85 to 95°]", "S": "3 In at 2.52 Å", "Br1": "3 In at 2.83 Å", "Br2": "2 In at 2.70 Å (98° apart)", "Br3": "2 In at 2.71 Å (84° apart)"}, "shortest_distances_of_other_pairs_Å": {"In–In": 3.64}, "lowest_mixture_of_other_formulas": [{"formula": "InBr3", "space_group": "C2/m", "share_of_atoms": 0.727, "formation_energy_eV_per_atom": -1.007, "structure_is_from": "the Materials Project"}, {"formula": "InSBr", "space_group": "P2_1/c", "share_of_atoms": 0.273, "formation_energy_eV_per_atom": -0.879, "structure_is_by_analogy": true}], "energy_above_that_mixture_meV_per_atom": 12}, "structure": {"cell": {"a": 7.696, "c": 6.232}, "sites": [["In", "3d", 0.1576, 0.8424, 0], ["S", "1a", 0, 0, 0.2246], ["Br", "1b", "1/3", "2/3", 0.7446], ["Br", "3d", 0.4982, 0.5018, 0.2326], ["Br", "3d", 0.8343, 0.1657, 0.7361]], "relaxed_in": "r²SCAN+rVV10", "before_relaxation": {"source": "a calculated one, made by putting other elements into a structure from the Materials Project or the Crystallography Open Database and relaxing it with the learned potential PET-OMat", "space_group": "P3m1", "cell": {"a": 7.871, "c": 7.081}, "sites": [["In", "3d", 0.1571, 0.8429, 0], ["S", "1a", 0, 0, 0.1979], ["Br", "1b", "1/3", "2/3", 0.7711], ["Br", "3d", 0.4955, 0.5045, 0.2052], ["Br", "3d", 0.8366, 0.1634, 0.7662]]}}, "notes_on_the_results": {"notes": ["Through its 1 S and 5 Br, In shares edges with 4 In.", "The strongest bonds, judged by their lengths, form layers, and the shortest contact between those is Br–Br at 3.86 Å.", "Another structure of this formula, one from Alexandria in space group Cm, lies 1 meV per atom above the crystal, which counts as a tie, and has nearly the same volume.", "No moments survive from a start with parallel spins.", "The band gap is indirect, from a point near k = (0.17, 0.17, 0) to Γ. At their nearest, the two edges' k-points lie 0.27 Å⁻¹ apart. The least direct gap lies at Γ. Here k is in the reciprocal axes of the conventional cell."]}, "run_times": {"relaxation_and_ground_state": ["r²SCAN+rVV10 single point (11 atoms, 36 k-points, spin-polarised): 19 s on 4 vCPUs (Intel Xeon).", "r²SCAN+rVV10 relaxation (11 atoms, 36 k-points, 6 steps): 39 s on 4 vCPUs (Intel Xeon).", "r²SCAN+rVV10 relaxation (11 atoms, 150 k-points, 2 steps): 5 s on 16 vCPUs (AMD EPYC).", "r²SCAN+rVV10 single point with band energies (11 atoms, 36 k-points, bands at 40 k-points): 13 s on 16 vCPUs (Intel Xeon).", "r²SCAN+rVV10 single point with band energies, 3 runs (11 atoms, 36 k-points): from 22 s (bands at 11 k-points) to 25 s (bands at 15 k-points) on 4 vCPUs (Intel Xeon), summing to 70 s.", "Together these used 13 vCPU-minutes."]}}